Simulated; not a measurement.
{"formula": "Li2SrPaBr8", "space_group": "P-1", "property": "effective masses", "method": {"name": "r²SCAN+rVV10 without spin–orbit coupling or phonons, as the bare bands' conductivity masses, averaged over each edge's carriers at 300 K", "program": "The DFT code and BoltzTraP2 26.3.1"}, "notes": ["A carrier's mass is the harmonic mean over directions.", "The distance to the next band is the least at one k-point, among the states within 0.1 eV of the edge.", "A density-of-states mass is that of one band with both spins which would hold as many carriers.", "The moments are held in their order, which a real crystal may have lost at 300 K. Another order, even of nearly the same energy, can halve or double a heavy mass.", "Values are capped at 50 mₑ. A heavier mass is only rough, and the interpolation's noise can make it far too light.", "In reality an actinide's 5f bands are much changed by spin–orbit coupling and by correlation, which are left out, so the figures for any edge that is made of them are only a rough guide.", "Coordinates of k are in the reciprocal axes of the conventional cell.", "The remaining notes are on the crystal's structure and ground state.", "Few compounds of Pa have been made, so a missing competing phase is likelier than usual.", "A partly filled 5f shell has several states in r²SCAN, and a calculation can end in one that is up to 0.1 eV per atom above the lowest, with another gap and another ranking of the magnetic orders.", "r²SCAN puts the filled 5f levels of protactinium too high and the empty ones too low, so the real gap may be much wider than r²SCAN's, as it was by 1.5 to 2 eV in our tests of three dioxides.", "With spin–orbit coupling a gap in r²SCAN+rVV10 is usually too narrow, so it needn't be nearer the real one than the gap without.", "r²SCAN+rVV10 can choose the wrong magnetic order, or give one to a crystal that really has none."], "caution": "Some of these results are doubtful; see the notes after them.", "values": {"electron_mass_mₑ": 10, "electron_masses_by_direction_mₑ": {"at 5° from c": 3.7, "at 15° from b": 43, "at 7° from the normal to the bc plane": "over 50"}, "electron_density_of_states_mass_mₑ": 7.8, "effective_density_of_conduction_states_at_300_K_per_cm3": 5.4e+20, "conduction_bottom_at": "zone-boundary point k = (0.5, 0, −0.5)", "distance_to_the_next_conduction_band_of_its_spin_eV": 0.05, "distance_to_the_conduction_bottom_of_the_other_spin_eV": 0.46, "hole_mass_mₑ": "over 50", "hole_masses_by_direction_mₑ": {"at 14° from [110]": "over 50", "at 15° from [1−10]": "over 50", "normal to the ab plane": "over 50"}, "hole_density_of_states_mass_mₑ": 20, "effective_density_of_valence_states_at_300_K_per_cm3": 2.2e+21, "valence_top_at": "Γ", "distance_to_the_next_valence_band_of_its_spin_eV": 1.98, "distance_to_the_valence_top_of_the_other_spin_eV": 1.97}, "structure": {"cell": {"a": 6.769, "b": 6.954, "c": 8.868, "alpha": 71.54, "beta": 89.98, "gamma": 78.97}, "sites": [["Li", "2i", 0.4634, 0.3533, 0.1747], ["Sr", "1a", 0, 0, 0], ["Pa", "1b", 0, 0, 0.5], ["Br", "2i", 0.1237, 0.236, 0.6714], ["Br", "2i", 0.0997, 0.267, 0.2026], ["Br", "2i", 0.3812, 0.7511, 0.5446], ["Br", "2i", 0.4142, 0.737, 0.0637]], "relaxed_in": "r²SCAN+rVV10", "starting_structure": "a calculated one from the Alexandria database"}, "ground_state": {"method": "r²SCAN+rVV10", "program": "dft", "energy_above_hull_meV_per_atom": 52, "magnetic_order": "ferromagnetic", "kind_of_order_is_decided_in_this_method": false}, "notes_on_the_results": {"notes": ["Electrons, whose edge lies at the zone-boundary point k = (0.5, 0, −0.5): 3.74 mₑ at 5° from c, 42.8 at 15° from b and 100 at 7° from the normal to the bc plane, with a harmonic mean of 9.98. Their density-of-states mass, that of one band with both spins which would hold as many carriers as all their valleys do, is 7.75 mₑ. At the edge's own wavevector, the next band of its spin lies 0.14 eV higher. Among the states within 0.1 eV of the edge, that vertical distance falls to about 0.05 eV. The other spin's edge lies about 0.46 eV higher.", "The valence band comes within 0.02 eV of its top at the zone-boundary point k = (0.5, 0, −0.5) too.", "Holes, whose edge lies at Γ: 1500 mₑ at 14° from [110], 2300 at 15° from [1−10] and 70000 normal to the ab plane, with a harmonic mean of 2700. Their band comes within 0.02 eV of that edge at the zone-boundary point k = (0.5, 0, −0.5), where the gap counts as direct. Their density-of-states mass, that of one band with both spins which would hold as many carriers as all their valleys do, is 19.6 mₑ. At the edge's own wavevector, the next band of its spin lies 1.98 eV lower. Among the states within 0.1 eV of the edge, that vertical distance is no smaller. The other spin's edge lies about 1.97 eV lower.", "HSE06 puts the conduction bottom at zone-boundary point k = (0.5, 0.5, 0.5), so the electrons' masses may differ from these.", "HSE06 puts the valence top at zone-boundary point k = (0.5, 0.5, 0.5), so the holes' masses may differ from these.", "The gap of these bands, 1.16 eV, is well under HSE06's, 3.26, so their edges may be other states than the real ones, or have other shapes.", "The remaining notes are on the crystal's structure and ground state.", "The ground state's moments on protactinium are the spins alone, without the orbital moments that spin–orbit coupling brings. The real moments on protactinium, and their order, may be quite different, or they may vanish.", "The magnetic order is undecided, since the lowest states are too close to rank with confidence."], "on_the_method": {"known_error": "We have no test on magnets or on bands as narrow as its electrons' and holes', whose masses depend strongly on the functional, and whose real carriers often hop as small polarons."}}, "run_times": {"this_property": ["r²SCAN+rVV10 single point with band energies, 5 runs (12 atoms, 120 k-points, spin-polarised): from 22 s (bands at 299 k-points) to 93 s (bands at 320 k-points) on 16 vCPUs, summing to 4.1 min.", "BoltzTraP2, band interpolation and Boltzmann transport (12 atoms, 5 bands, 337 irreducible k-points): 4 s on 4 vCPUs (Intel Xeon).", "Together these used 66 vCPU-minutes."]}}